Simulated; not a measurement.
{"formula": "MgPdAuGa", "space_group": "F-43m", "property": "optical response and colour of a metal", "method": {"name": "r²SCAN", "program": "dft", "known_error": "In our tests on 21 metals, its reflectance near 633 nm missed the measured one by 4 percentage points in the median, but by 19 to 28 in copper, TiN and AuAl₂, and in an earlier test by 38 in VN."}, "notes": ["The spectrum is that of independent particles, without local fields or spin–orbit coupling. The free electrons' damping isn't calculated, but taken as 0.1 eV. The transitions between bands are smeared by 0.1 eV, and their lifetimes, which would smooth peaks and dips, are left out.", "A reflectance is a flat surface's at normal incidence, and the colour is that of its mirror reflection in daylight. They and ε are means over polarisations. The film is free-standing and has that mean ε, and the sunlight is AM1.5G. The sphere is far smaller than the wavelength, and a value for a range is a mean over photon energy. The dip is the lowest clear local minimum from 390 to 750 nm, and its place is only rough.", "r²SCAN puts the filled d bands of Au too high, so any transitions from them begin too low, in a true metal by some tenths of an eV.", "The lowest plasmon is taken as the first energy at which ε₁ rises through zero with an ε₂ under 2, or under 5 if that zero is sharp. The strongest peak of energy loss can lie far higher."], "structure": {"cell": {"a": 6.324}, "sites": [["Mg", "4a", 0, 0, 0], ["Pd", "4c", 0.25, 0.25, 0.25], ["Au", "4d", 0.75, 0.75, 0.75], ["Ga", "4b", 0.5, 0.5, 0.5]], "relaxed_in": "r²SCAN", "starting_structure": "a calculated one from the Alexandria database"}, "values": {"unscreened_plasma_energy_of_free_electrons_eV": 8.03, "lowest_plasmon_eV": 2.24, "interband_onset_eV": null, "width_of_clear_window_above_plasmon_eV": 0.0, "reflectance_percent": {"450 nm": 45, "550 nm": 26, "633 nm": 81, "650 nm": 85}, "permittivity_at_633_nm": {"ε1": -7.3, "ε2": 2.5}, "dip_in_reflectance": {"wavelength_nm": 540, "reflectance_percent": 25}, "interband_ε2": {"0.5 eV": 58, "0.75 eV": 24, "1 eV": 7.9, "1.25 eV": 4.0, "1.5 eV": 2.3, "2 eV": 1.8, "3 eV": 13, "5 eV": 5.2}, "plasmonic_quality_−ε1/ε2_at_633_nm": 2.9, "colour_CIELAB": {"L*": 71, "a*": 37, "b*": -2, "C*": 37}, "sunlight_absorbed_by_an_opaque_piece_percent": 25, "daylight_through_a_10_nm_film_percent": 61, "absorption_of_a_small_sphere_in_water_um2_per_um3": {"400 to 700 nm": 26, "700 to 1350 nm": 1.4}, "mean_interband_ε2_from_800_to_2500_nm": 16}, "ground_state": {"method": "r²SCAN", "program": "dft", "energy_above_hull_meV_per_atom": 92, "magnetic_order": "none"}, "notes_on_the_results": {"notes": ["With the transitions between bands, the lowest plasmon lies at 2.24 eV, where the mean ε₁ rises through zero and ε₂, with the free electrons' part, is 3.9. With such a loss a zero counts only if its width is under a fifth of its energy, and this one's width is 0.30 eV, which depends on the assumed damping.", "Up to 8 eV, the mean ε₂ of the transitions between bands has local peaks of 59 at 0.5 eV and 13 at 3.0 eV. It is already over 1 at 0.3 eV, the lowest energy that is looked at, so no onset is given. It is over 1 at the plasmon, so no clear window, in which it would stay under 1, opens there.", "Between 0.5 and 5 eV, a small sphere of it in water absorbs with its most prominent peak at 2.09 eV, where its cross-section for each volume is 76 μm² per μm³ and ε is −3.8 + 2.9i. By 5 eV that cross-section has risen further, to 93. The sphere's plasmon needs ε₁ near −3.5 and a small ε₂."]}, "run_times": {"this_property": ["r²SCAN single point with independent-particle optics (4 atoms, 1,024 k-points, 56 bands, k·p interpolation between the k-points): 43 s on 4 vCPUs (Intel Xeon)."]}}